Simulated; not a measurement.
{"formula": "SrCaP2", "space_group": "P-62m", "property": "point defect", "of": {"defect": "Si on P's site", "site": ["P", "2e", 0, 0, 0.194]}, "method": {"name": "r²SCAN+rVV10 supercell at one k-point, searched from several starting structures in PBEsol, corrected for its size, and set against HSE06's band edges", "program": "VASP 6.6.1, with our DFT code for the band edges and the permittivity, and pydefect 0.10.1 for the correction", "known_error": "Twenty-four acceptors' levels were 0.26 eV from measured ones on average, and mostly too deep; formation energies were 0.5 eV off for Schottky and Frenkel pairs, nearly all in halides, and a like calculation of neutral oxygen vacancies was 0.8 eV off."}, "notes": ["Charges from +3 to −1 were calculated, in a supercell of 48 atoms whose images lie 9.8 Å apart. There, at one mean-value k-point, away from Γ, VASP relaxed 15 defect structures with PBEsol, and then, with r²SCAN+rVV10, the best at each charge that the defect held. A relaxation stops, often at its first step in the second functional, once it is predicted to gain under 4 meV more in the first or 8 meV in the second, and that gain is counted. One that runs out of steps may have up to 50 meV left. The size correction (after Kumagai and Oba) uses a static permittivity of 9.7 to 14.4 by axis. Of two sites it is on the one that is lowest at a charge of −1, by 0.15 eV in PBEsol. Its other charges were started only there, and on another site its levels may differ."], "caution": "Some of these results are doubtful; see the notes after them.", "structure": {"cell": {"a": 7.794, "c": 5.924}, "sites": [["Sr", "3f", 0.3618, 0, 0], ["Ca", "3g", 0.6927, 0, 0.5], ["P", "2e", 0, 0, 0.194], ["P", "4h", "1/3", "2/3", 0.3093]], "relaxed_in": "r²SCAN+rVV10", "starting_structure": "a calculated one, made by putting other elements into a structure from the Materials Project or the Crystallography Open Database and relaxing it with the learned potential PET-OMat"}, "values": {"host_band_gap_eV": 1.14, "stable_charges": [1, 0, -1], "transition_levels": [{"charges": "+1/0", "above_valence_band_eV": 0.19, "below_conduction_band_eV": 0.94}, {"charges": "0/-1", "above_valence_band_eV": 0.61, "below_conduction_band_eV": 0.52}], "formation_energy_with_fermi_level_at_valence_band_top_eV": {"+2": 2.62, "+1": 2.12, "0": 2.32, "-1": 2.93}, "formation_energy_with_fermi_level_in_mid_gap_eV": 2.32, "growth_for_these_energies": {"favours_the_defect": "most", "chemical_potentials_from_elements_at_0_K_eV": {"Si": -0.95, "P": -0.76}, "in_equilibrium_with": ["solid CaP from the Materials Project", "solid Sr₂Ca₃P₄ (structure by analogy)", "solid Sr₄SiP₄ from the Materials Project"]}, "unpaired_electrons": {"+1": 2, "0": 1, "-1": 0}, "capture_of_a_carrier": {"charge_before": -1, "captures": "hole", "zero_phonon_line_eV": 0.61, "relaxation_energy_eV": 0.22, "mean_phonon_energy_meV": 31, "huang_rhys_factor": 7.2, "classical_barrier_to_nonradiative_capture_eV": 0.17, "emission_peak_if_radiative_eV": 0.39, "emission_width_at_300_K_eV": 0.27}}, "ground_state": {"method": "r²SCAN+rVV10", "program": "our DFT code", "energy_above_hull_meV_per_atom": 0, "magnetic_order": "none"}, "notes_on_the_results": {"notes": ["Aligned by the mean electrostatic potential, HSE06's valence-band top lies 0.24 eV below r²SCAN+rVV10's, and its conduction-band bottom 0.19 eV above r²SCAN+rVV10's, whose gap is 0.71 eV with the supercell's settings. Unless it is said below, a deep level stays put while those edges move, so its depth changes by that edge's shift.", "At a charge of −1, it has 1 P at 2.35 Å, where P had 1 P at 2.30 Å. At a charge of 0, with one unpaired electron and 35% of the atoms' spin on one Si, it has 1 P at 2.28 Å, where P had 1 P at 2.30 Å. At a charge of +1, with two unpaired electrons and 47% of the atoms' spin on one Si and one P, it has 1 P at 2.21 Å, where P had 1 P at 2.30 Å.", "At a charge of −1 the defect can capture a hole from the valence-band top, which frees 0.61 eV. The atoms then move, by 1.4 amu^½ Å in mass-weighted distance, and give 0.22 eV to phonons, so the emission peaks at 0.39 eV. Of that relaxation, 0.09 eV is the correction for the cell's size, mostly for the ions' polarisation beyond it. The motion and its forces are only those within the cell. By the forces that set off that motion, the phonons' mean energy is 31 meV, and so the Huang–Rhys factor is 7.2. That makes the band 0.20 eV wide at half its height in the cold, and 0.27 eV at 300 K. The two states' parabolas cross 0.17 eV up, which is the classical barrier to capture without light. Any error in HSE06's gap passes into these energies. Stiff modes rule the phonons' mean energy, so the Huang–Rhys factor is a lower bound. In our tests in GaN, this method's emission peaks were 0.15 to 0.9 eV too low.", "With the Fermi level at the valence-band top, the formation energy is 3.33 eV at a charge of +3. By these runs that charge is never stable, and in a larger cell the defect may not keep it.", "At a charge of +2, where it isn't stable, the last carriers may be the band's own, which only so small a cell holds near the defect. The level (+1/0) lies inside r²SCAN's own valence band, and would leave the gap if it moved with that edge to HSE06's. By this method, the last electron at a charge of −1 is bound hardly more deeply, if at all, than one that traps itself in the perfect crystal, which gains at least 0.39 eV with its self-interaction avoided. So it may belong or pass to the host, and that charge may not be stable. Each charge's spin was chosen at a k-point that splits degenerate levels, and in PBEsol unless another came close there, so a higher one may be the true one. Only the nearest neighbours are listed, so longer bonds may be left out.", "The remaining notes are on the crystal's structure and ground state.", "At its size, the gap in r²SCAN+rVV10 is typically 20 to 40% too narrow, by our tests, and can be under half the real one."]}, "run_times": {"this_property": ["Our DFT code, r²SCAN single point, 2 runs (12 atoms): 8 s (36 k-points) and 18 s (175 k-points) on 4 vCPUs (AMD EPYC).", "Our DFT code, r²SCAN single point with band energies (12 atoms, 96 k-points, bands at 65 k-points): 12 s on 16 vCPUs (AMD EPYC).", "Our DFT code, r²SCAN single point with band energies, 2 runs (12 atoms, 96 k-points): 12 s (bands at 6 k-points) and 19 s (bands at 22 k-points) on 4 vCPUs (AMD EPYC).", "Our DFT code, HSE06 single point with band energies (12 atoms, 80 k-points, bands at 6 k-points): 1.9 min on 16 vCPUs (Intel Xeon).", "Our DFT code, r²SCAN single point with band energies (12 atoms, 80 k-points, bands at 4 k-points): 12 s on 4 vCPUs (Intel Xeon).", "Our DFT code, r²SCAN DFPT Γ-point phonons, permittivity and Born charges with their ground state (12 atoms, 96 k-points, further k-points of its own for the field's response): 1.7 min on 16 vCPUs (Intel Xeon).", "pydefect, finite-size charge corrections, 39 runs: 1 to 3 s each on 4 vCPUs, summing to 90 s.", "Its runs, timed or not, include those on the perfect crystal, and any on an element, but not those behind its hull of competing phases."]}}